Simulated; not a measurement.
{"property": "core-level binding energies and their shifts (XPS)", "surface": "fluorinated monoclinic HfO₂(-111), with 18.3 F per nm²", "species": "MgCp2 (bis(cyclopentadienyl)magnesium), adsorbed whole. 1 of its C is bonded to 1 Hf of the surface; its Mg is bonded to 1 F of the surface. Within the adsorbate 3 Mg–C bonds opened. Within the slab 2 Hf–O and 3 Hf–F bonds opened and 2 Hf–F bonds formed.", "structure_from": "r²SCAN+rVV10 in our DFT code relaxed it, after a search with a learned potential. It's the lowest structure found in which the adsorbate stays whole, and its reactions, which may lead lower, weren't searched for. In that functional it lies at -1.05 eV from the clean slab and the free adsorbate.", "series": ["Core levels after adsorption of the compounds MCp2 on fluorinated monoclinic HfO₂(-111), with 18.3 F per nm², changing the central atom M", "Core levels after adsorption of MgCp2 on fluorinated crystalline oxides, changing the oxide", "Core levels after adsorption of MgCp2 on monoclinic HfO₂(-111), changing how the surface is ended"], "slab": "The slab was cut from the bulk crystal, with 3 trilayers, of which the lowest is held. Some of the top layer's O were each exchanged for two F, at places that were sought with the learned potential PET-MAD and ranked in r²SCAN+rVV10. That layer is an oxyfluoride, with about a quarter of the F below the surface. Its back has the same ending, which is held too. Here its cell has 48 F, 36 Hf, 48 O, Mg, 10 C and 10 H in all, on 1.31 nm², which makes 0.76 of the added species per nm². The clean face is metastable, as a rearranged form of a slab of 132 atoms lies about 2.0 eV lower in r²SCAN+rVV10.", "definition": "A binding energy is the energy that takes one electron out of that atom's core shell, with the other electrons relaxed and the nuclei held, as in the main line of an X-ray photoelectron spectrum (XPS). It counts from the clean face's vacuum level, with the substrate's own lines held where they are on the clean face, as spectra are aligned in practice. A measured spectrum counts from the sample's Fermi level, and so lies several eV lower, so it's the distances between the lines here, the substrate's included, that compare with one. A shift is this line less the other, so that a positive one is a higher binding energy. Its initial-state part is the change in the depth of the shell's Kohn–Sham level without a hole, and its final-state part is the rest, which is negative where the hole is better screened. Satellites, multiplets and vibrations are left out.", "method": "Plane-wave PAW DFT in VASP 6.6.1, in r²SCAN, HSE06 and PBEsol, all on that one structure, with a cutoff of 450 eV, real-space projectors, Gaussian smearing of 0.05 eV, the Γ point, and the Coulomb kernel cut off across the vacuum. The PAW files are F, Hf_sv_GW, O, Mg_GW, C and H. Each energy is the difference of two self-consistent total energies, with and without the hole (ΔSCF). The hole is spherical and has no spin, and the rest of the core is frozen. The runs have no spin. The electron leaves the slab. Our own classical correction turns the thin slab, with a hole in every cell, into a thick solid with one hole. It treats the hole as a charge in a layered dielectric (after Komsa and Pasquarello, Phys. Rev. Lett. 110, 095505, 2013), whose permittivity is the slab's own answer to a field in r²SCAN. With a hole the bands' fillings are held, with few or no empty bands, so VASP's warnings of too few bands and of their order are expected. The energy is minimised until a step gains under 3 meV, or for at most 16 steps (twice, if those still gain over 30), in PBEsol from the ground state's orbitals, and then in each other functional from the last one's. That aims at the state which grows out of the ground state, though where the hole pulls an empty level down, electrons can drift into it. Charges are Bader's, from critic2, and count the hole's own. They're only a rough guide to a shift, since a hole makes its atom's basin swell, and the border between two atoms of one element moves easily. So a species' gain of Bader electrons overstates what the hole draws from the slab, most of all where its atom is bonded to the surface. A bond here is a distance within about 0.4 Å of the sum of two covalent radii.", "scale": "The calculation gives only differences, so each functional is made to match one measured line of each element, which no shift depends on: Mg 2p3/2 at 49.5 eV from the Fermi level in magnesium (as given by the X-Ray Data Booklet), with HSE06 made to match r²SCAN on MgCp2 gas instead; C 1s at 290.84 eV in CH4 gas (as given by Wang and Chong, 2025); Hf 4f7/2 at 14.2 eV from the Fermi level in hafnium (as given by the X-Ray Data Booklet), with HSE06 made to match r²SCAN on HfCl4 gas instead; F 1s at 694.31 eV in HF gas (as given by Beach, 1985); O 1s at 539.9 eV in H2O gas (as given by Ozaki et al., 2016). ", "known_errors": "Our lab check was on OH, water and small molecules on oxides, half of them on TiO₂. r²SCAN missed 14 measured shifts between two lines of one element in one sample by 0.30 eV on average, or 11% of their mean size (HSE06 by 0.31 eV and PBEsol by 0.29 eV), and by 1.1 at most, and had the right sign in 14 of the 14 of 0.2 eV or more. It missed 4 distances between lines of unlike elements by 0.34 eV on average, or 0.16% (HSE06 by 0.26 eV and PBEsol by 0.53 eV), and by 0.5 at most. That met our own marks. It had no case like this one, with such a species on this sort of substrate, so these values' errors may be larger. A transition metal's own line in a compound is less sure: r²SCAN missed 6 measured shifts of Ti, Cr, Fe and Co between gases by 0.45 eV on average, or 18% (HSE06 by 0.30 eV). The scale of Mg and Hf is set in a metallic crystal, and carries over to other materials less well. On such scales r²SCAN's binding energies of gases were off from measurements by -0.1 to +0.1 eV for Sn, -1.2 to -0.3 eV for Ti, -1.1 to -0.3 eV for Cr, +0.3 to +0.4 eV for Fe and +0.2 to +0.9 eV for Co (at most 0.3%), and no other element was tested. A distance between such a line and another element's has that error too, and shifts between like compounds should be surer. On the molecules by which we chose the PAW files, r²SCAN's shifts differed on average from those of all-electron PySCF, whose whole core relaxes, by 0.29 eV for Mg (12%; 4 molecules; 0.07 eV in the final-state part alone), 0.05 eV for C (1%; 10 molecules; 0.03 eV in the final-state part alone), 0.04 eV for Hf (2%; 3 molecules; 0.25 eV in the final-state part alone), 0.03 eV for F (3%; 8 molecules; 0.01 eV in the final-state part alone) and 0.03 eV for O (2%; 8 molecules; 0.05 eV in the final-state part alone). In tests on a few insulators and semiconductors, a line moved by 0.03 eV on average and 0.16 at most with the holes twice as far apart, at the same coverage (21 holes, in PBEsol); by 0.03 eV on average and 0.10 at most with a thicker slab (9 holes, in PBEsol); by 0.01 eV on average and 0.08 at most with a finer k-mesh (15 holes, in PBEsol); by 0.03 eV on average and 0.13 at most with a cutoff of 600 eV and exact projectors (9 holes, in r²SCAN). Between our thin slabs of one compound, the distance of the substrate's own lines from each other varies by up to about 0.4 eV (0.7 in SrTiO₃). No shift of a surface species from a free molecule was checked against measurements, and such a one also has the error of the face's vacuum level. The lines are for this coverage, and include the field of the species in the other cells. In three PBEsol tests outside metals, a quarter of the coverage moved a line by 0.14 to 0.37 eV, or 14 to 27% of the species' change to the vacuum level. A line also depends on its structure: bonds 0.02 Å shorter moved one molecule's Hf 4f by 0.22 eV.", "doubts_on_the_structure": ["It counts as whole, but has 3 Mg–C bonds stretched by over 18%, and so has gone part of the way to a reaction."], "not_calculated": "The lines of 3 further sorts of atom in or beside the species.", "substrate": {"about": "Its own lines are of a hole on one atom near the clean slab's middle, which is only 5 Å under its outermost atoms, moved by their initial-state shifts to the mean of that element's atoms there.", "binding_energy_eV": {"Hf 4f7/2": {"r²SCAN": 23.8, "HSE06": 23.9, "PBEsol": 23.3}, "O 1s": {"r²SCAN": 537.84, "HSE06": 537.95, "PBEsol": 537.83}}, "standard_deviation_of_those_atoms'_levels_in_r²SCAN_eV": {"Hf": 0.08, "O": 0.21}, "electronic_permittivity_in_the_slab's_middle_in_r²SCAN": 4.3, "change_of_the_vacuum_level_from_the_clean_face's_in_r²SCAN_eV": -1.33}, "lines": [{"line": "Mg 2p3/2", "atom": "Mg1", "which_is": "Mg in MgCp2, bonded to 6 C, and to F of the surface", "atoms_like_it_with_itself": 1, "bond_lengths_ang": {"C": [2.28, 2.28, 2.29, 2.29, 2.31, 2.31], "surface F": [1.92]}, "height_over_the_clean_face's_outermost_heavy_atom_ang": 1.9, "binding_energy_eV": {"r²SCAN": 57.76, "HSE06": 57.89, "PBEsol": 57.48}, "shifts": [{"from": "free MgCp2's Mg bonded to 10 C", "eV": {"r²SCAN": 1.1, "HSE06": 1.23, "PBEsol": 0.98}, "initial-state_part_in_r²SCAN_eV": 1.99, "final-state_part_in_r²SCAN_eV": -0.89}], "in_r²SCAN": {"bader_charge_without_and_with_the_hole_e": [1.66, 2.1], "species'_gain_of_bader_electrons_with_the_hole": 0.13, "correction_for_the_hole's_images_already_included_eV": 3.0}}, {"line": "C 1s", "atom": "C2", "which_is": "C in MgCp2, bonded to H and 2 C, and to Hf of the surface", "atoms_like_it_with_itself": 1, "bond_lengths_ang": {"H": [1.09], "C": [1.44, 1.49], "surface Hf": [2.3]}, "height_over_the_clean_face's_outermost_heavy_atom_ang": 1.3, "binding_energy_eV": {"r²SCAN": 291.23, "HSE06": 291.36, "PBEsol": 291.25}, "shifts": [{"from": "free MgCp2's C bonded to H, 2 C and Mg", "eV": {"r²SCAN": 1.26, "HSE06": 1.35, "PBEsol": 1.17}, "initial-state_part_in_r²SCAN_eV": 2.41, "final-state_part_in_r²SCAN_eV": -1.15}], "in_r²SCAN": {"bader_charge_without_and_with_the_hole_e": [-0.38, -1.34], "species'_gain_of_bader_electrons_with_the_hole": 0.24, "correction_for_the_hole's_images_already_included_eV": 2.88}}, {"line": "C 1s", "atom": "C3", "which_is": "C in MgCp2, bonded to H, 2 C and Mg", "atoms_like_it_with_itself": 5, "bond_lengths_ang": {"H": [1.08], "C": [1.42, 1.42], "Mg": [2.31]}, "height_over_the_clean_face's_outermost_heavy_atom_ang": 3.2, "binding_energy_eV": {"r²SCAN": 290.62, "HSE06": 290.73, "PBEsol": 290.65}, "shifts": [{"from": "free MgCp2's C bonded to H, 2 C and Mg", "eV": {"r²SCAN": 0.65, "HSE06": 0.72, "PBEsol": 0.57}, "initial-state_part_in_r²SCAN_eV": 1.4, "final-state_part_in_r²SCAN_eV": -0.75}], "in_r²SCAN": {"bader_charge_without_and_with_the_hole_e": [-0.25, -1.3], "species'_gain_of_bader_electrons_with_the_hole": 0.09, "range_of_the_like_atoms'_initial-state_shifts_from_this_one_eV": [-0.1, 0.04], "correction_for_the_hole's_images_already_included_eV": 3.1}}, {"line": "C 1s", "atom": "C4", "which_is": "C in MgCp2, bonded to H, 2 C and Mg", "atoms_like_it_with_itself": 1, "bond_lengths_ang": {"H": [1.09], "C": [1.39, 1.49], "Mg": [2.28]}, "height_over_the_clean_face's_outermost_heavy_atom_ang": 1.6, "binding_energy_eV": {"r²SCAN": 291.01, "HSE06": 291.13, "PBEsol": 291.03}, "shifts": [{"from": "free MgCp2's C bonded to H, 2 C and Mg", "eV": {"r²SCAN": 1.04, "HSE06": 1.12, "PBEsol": 0.95}, "initial-state_part_in_r²SCAN_eV": 2.2, "final-state_part_in_r²SCAN_eV": -1.16}], "in_r²SCAN": {"bader_charge_without_and_with_the_hole_e": [-0.23, -1.3], "species'_gain_of_bader_electrons_with_the_hole": 0.16, "correction_for_the_hole's_images_already_included_eV": 2.91}}, {"line": "C 1s", "atom": "C5", "which_is": "C in MgCp2, bonded to H and 2 C", "atoms_like_it_with_itself": 3, "bond_lengths_ang": {"H": [1.08], "C": [1.39, 1.41]}, "height_over_the_clean_face's_outermost_heavy_atom_ang": 2.6, "doubt": "Its energy was slow to settle, probably as electrons drifted into a level that the hole pulls down. So every functional's value may include some or all of that transfer, and a measured line may be split, or lie higher. ", "binding_energy_eV": {"r²SCAN": 291.03, "HSE06": 291.19, "PBEsol": 290.98}, "shifts": [{"from": "free MgCp2's C bonded to H, 2 C and Mg", "eV": {"r²SCAN": 1.06, "HSE06": 1.18, "PBEsol": 0.9}, "initial-state_part_in_r²SCAN_eV": 2.24, "final-state_part_in_r²SCAN_eV": -1.18}], "in_r²SCAN": {"bader_charge_without_and_with_the_hole_e": [-0.1, -1.18], "species'_gain_of_bader_electrons_with_the_hole": 0.18, "range_of_the_like_atoms'_initial-state_shifts_from_this_one_eV": [-0.33, 0.06], "correction_for_the_hole's_images_already_included_eV": 2.95}}, {"line": "Hf 4f7/2", "atom": "Hf6", "which_is": "surface Hf bonded to 5 F and 2 O, and to C of the species", "atoms_like_it_with_itself": 1, "bond_lengths_ang": {"F": [1.94, 2.09, 2.2, 2.21, 2.26], "O": [2.24, 2.78], "species C": [2.3]}, "height_over_the_clean_face's_outermost_heavy_atom_ang": -0.8, "doubt": "Its energy was slow to settle, probably as electrons drifted into a level that the hole pulls down. So every functional's value may include some or all of that transfer, and a measured line may be split, or lie higher. ", "binding_energy_eV": {"r²SCAN": 25.19, "HSE06": 25.37, "PBEsol": 24.76}, "shifts": [{"from": "the substrate's own line", "eV": {"r²SCAN": 1.38, "HSE06": 1.47, "PBEsol": 1.46}, "initial-state_part_in_r²SCAN_eV": 1.33, "final-state_part_in_r²SCAN_eV": 0.05}], "in_r²SCAN": {"bader_charge_without_and_with_the_hole_e": [2.69, 2.7], "correction_for_the_hole's_images_already_included_eV": 2.81}}, {"line": "F 1s", "atom": "F7", "which_is": "surface F bonded to Hf, and to Mg of the species", "atoms_like_it_with_itself": 1, "bond_lengths_ang": {"Hf": [2.03], "species Mg": [1.92]}, "height_over_the_clean_face's_outermost_heavy_atom_ang": 0.1, "binding_energy_eV": {"r²SCAN": 692.67, "HSE06": 692.65, "PBEsol": 692.5}, "in_r²SCAN": {"bader_charge_without_and_with_the_hole_e": [-0.78, -0.01], "correction_for_the_hole's_images_already_included_eV": 2.71}}, {"line": "O 1s", "atom": "O8", "which_is": "surface O bonded to 3 Hf", "atoms_like_it_with_itself": 2, "bond_lengths_ang": {"Hf": [2.04, 2.09, 2.09]}, "height_over_the_clean_face's_outermost_heavy_atom_ang": -4.7, "binding_energy_eV": {"r²SCAN": 537.37, "HSE06": 537.48, "PBEsol": 537.37}, "shifts": [{"from": "the substrate's own line", "eV": {"r²SCAN": -0.47, "HSE06": -0.46, "PBEsol": -0.46}, "initial-state_part_in_r²SCAN_eV": -0.34, "final-state_part_in_r²SCAN_eV": -0.13}], "in_r²SCAN": {"bader_charge_without_and_with_the_hole_e": [-1.27, -0.77], "range_of_the_like_atoms'_initial-state_shifts_from_this_one_eV": [0.0, 0.06], "correction_for_the_hole's_images_already_included_eV": 2.35}}, {"line": "F 1s", "atom": "F9", "which_is": "surface F bonded to 2 Hf", "atoms_like_it_with_itself": 2, "bond_lengths_ang": {"Hf": [1.94, 2.56]}, "height_over_the_clean_face's_outermost_heavy_atom_ang": -0.3, "binding_energy_eV": {"r²SCAN": 692.09, "HSE06": 692.1, "PBEsol": 691.97}, "in_r²SCAN": {"bader_charge_without_and_with_the_hole_e": [-0.7, 0.0], "range_of_the_like_atoms'_initial-state_shifts_from_this_one_eV": [0.0, 0.2], "correction_for_the_hole's_images_already_included_eV": 2.66}}, {"line": "F 1s", "atom": "F10", "which_is": "surface F bonded to 2 Hf", "atoms_like_it_with_itself": 1, "bond_lengths_ang": {"Hf": [2.05, 2.07]}, "height_over_the_clean_face's_outermost_heavy_atom_ang": -3.1, "binding_energy_eV": {"r²SCAN": 693.4, "HSE06": 693.45, "PBEsol": 693.15}, "in_r²SCAN": {"bader_charge_without_and_with_the_hole_e": [-0.75, -0.03], "correction_for_the_hole's_images_already_included_eV": 2.44}}], "agreement_of_the_functionals": {"shifts_whose_sign_they_agree_on": 7, "shifts_whose_sign_they_disagree_on": 0, "their_mean_span": "0.16 eV, or 16% of the shifts' mean size"}, "clean_face's_top_atoms'_binding_energies_in_r²SCAN_eV": ["F bonded to Hf, 0.0 Å deep: 690.96", "Hf bonded to 5 F and 3 O, 1.8 Å deep: 24.59", "O bonded to 3 Hf, 1.9 Å deep: 538.40", "F bonded to 2 Hf, 0.9 Å deep: 692.22", "F bonded to 3 Hf, 1.4 Å deep: 693.89", "Hf bonded to 5 F and 4 O, 2.1 Å deep: 25.17", "Hf bonded to 3 O and 4 F, 2.2 Å deep: 24.73", "Hf bonded to 3 F and 4 O, 2.7 Å deep: 24.60"], "structure": {"about": "In Å, with z along the outward normal. The atoms with lines are numbered, and the rest of the species and the slab's nearest atoms follow.", "cell_ang": [[11.87, 0.0, 0.0], [-4.945, 11.033, 0.0], [0.0, 0.0, 26.0]], "atoms": ["Mg1 0.00 0.00 0.00", "C2 -2.12 -1.46 -0.62", "C3 -1.14 1.55 1.27", "C4 -0.83 -2.11 -0.27", "C5 -1.11 -3.08 0.68", "Hf6 -2.58 -2.20 -2.74", "F7 0.57 -0.13 -1.83", "O8 -2.61 -1.92 -6.58", "F9 -1.85 -3.92 -2.21", "F10 -3.53 0.09 -4.95", "C 1.04 1.94 0.65", "C 1.05 1.03 1.74", "C -0.30 0.79 2.13", "C -0.31 2.26 0.36", "H 1.91 2.31 0.12", "H 1.93 0.62 2.22", "H -0.63 0.16 2.94", "H -2.21 1.61 1.32", "H -0.65 2.94 -0.41", "C -2.47 -3.03 1.03", "C -3.08 -2.04 0.28", "H -2.96 -3.67 1.75", "H -4.11 -1.71 0.36", "H -2.24 -0.40 -0.87", "H 0.05 -2.19 -0.91", "H -0.40 -3.82 1.02", "Hf 0.50 -0.52 -3.82", "Hf -4.35 -1.88 -7.66", "Hf -5.36 -0.50 -4.22", "Hf -2.11 1.57 -4.64", "Hf -1.37 -0.37 -7.22", "Hf -1.54 -3.69 -6.90", "F -1.88 -0.26 -3.10", "F -4.22 -0.76 -2.53", "F -4.43 -3.25 -2.20", "O -0.48 -2.22 -3.54", "F -4.15 -2.39 -4.35", "O -0.23 -2.15 -7.16", "F -0.94 -5.87 -3.43", "F -0.40 1.65 -3.30", "O -3.29 -3.69 -8.24", "O -5.48 -1.05 -6.12", "O -3.79 2.59 -5.38", "F 2.40 -1.46 -3.00", "O -1.93 -3.99 -4.77", "Hf 0.04 -4.12 -3.93", "O -3.43 0.12 -7.92", "F 0.91 -4.33 -2.23", "F 1.74 2.97 -2.46", "O -0.77 0.08 -5.24"]}, "run_times": ["the ground state of a slab in VASP, in PBEsol and then r²SCAN and then HSE06, with its answer to a field (153 atoms): 4,914 s on 16 vCPUs (AMD EPYC).", "a core hole of a slab in VASP, in PBEsol and then r²SCAN and then HSE06, 10 runs (153 atoms): 2,346 to 4,420 s each on 16 vCPUs (AMD EPYC, Intel Xeon)."]}